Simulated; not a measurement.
{"formula": "La(OH)3", "space_group": "P6_3/m", "property": "Seebeck coefficient against doping and temperature", "of": {"carriers": "electrons"}, "method": {"name": "Boltzmann equation at a constant relaxation time, on r²SCAN's bands with spin–orbit coupling", "program": "The DFT code and BoltzTraP2 26.3.1", "known_error": "In our only tests with gaps over 1 eV in r²SCAN, on three oxides and TiCoSb, whose gaps reach 2.2 eV, it fell short of all 14 measured coefficients, typically by a third."}, "notes": ["BoltzTraP2 interpolated the bands from 72 k-points that symmetry leaves distinct, and misses further points near the edges by about 1 meV.", "Each mass is that of one parabolic band with as many electrons and the same conductivity or Seebeck coefficient.", "The values without an axis are for grains of all orientations side by side.", "While one sign of carrier conducts, the coefficient depends on how the relaxation time changes with energy, and not on its length. The second set of values has scattering in proportion to the density of states, which in doped crystals missed measurements by more, nearly always falling short, and sometimes had the wrong sign.", "The highest power factor is sought among the dopings of 10¹⁷ to 10²¹ per cm³ that give the coefficient the carriers' own sign, and leave the Fermi level within 0.5 eV of the gap.", "Doping only moves the Fermi level in the static crystal's bands, which is crude at 10²¹ per cm³. Phonon drag and polarons are left out, and whether the crystal can be so doped or so heated isn't calculated.", "The remaining notes are on the crystal's structure and ground state.", "The gap in r²SCAN is typically 20 to 30% too narrow, by our tests."], "structure": {"cell": {"a": 6.552, "c": 3.841}, "sites": [["La", "2c", "1/3", "2/3", 0.25], ["O", "6h", 0.3913, 0.082, 0.25], ["H", "6h", 0.2762, 0.1324, 0.25]], "relaxed_in": "r²SCAN", "starting_structure": "a calculated one from the Materials Project"}, "values": {"net_doping_per_cm3": [1e+18, 1e+19, 1e+20, 1e+21], "seebeck_coefficient_microvolt_per_K": {"300 K": [-433, -240, -85, -20], "600 K": [-525, -328, -149, -39], "900 K": [-580, -382, -194, -57]}, "seebeck_coefficient_with_scattering_by_density_of_states_microvolt_per_K": {"300 K": [-380, -192, -52, 5], "600 K": [-470, -275, -100, 8], "900 K": [-520, -324, -138, 3]}, "seebeck_coefficient_by_axis_microvolt_per_K": {"a": {"300 K": [-432, -240, -84, -16], "600 K": [-523, -327, -147, -30], "900 K": [-576, -378, -190, -41]}, "c": {"300 K": [-434, -241, -86, -25], "600 K": [-527, -331, -152, -51], "900 K": [-585, -388, -202, -77]}}, "conductivity_over_relaxation_time_1e18_per_ohm_m_s": {"300 K": [0.043, 0.43, 4.0, 26], "600 K": [0.04, 0.4, 3.8, 25], "900 K": [0.037, 0.37, 3.5, 23]}, "conductivity_over_relaxation_time_by_axis_1e18_per_ohm_m_s": {"a": {"300 K": [0.041, 0.4, 3.7, 22], "600 K": [0.038, 0.37, 3.5, 21], "900 K": [0.034, 0.34, 3.2, 19]}, "c": {"300 K": [0.049, 0.49, 4.6, 33], "600 K": [0.046, 0.46, 4.4, 32], "900 K": [0.043, 0.43, 4.1, 31]}}, "fermi_level_above_the_conduction_band_bottom_eV": {"300 K": [-0.06, 0.0, 0.12, 0.45], "600 K": [-0.19, -0.06, 0.09, 0.44], "900 K": [-0.33, -0.15, 0.06, 0.42]}, "conductivity_mass_in_electron_masses": {"300 K": [0.65, 0.66, 0.7, 1.1], "600 K": [0.7, 0.7, 0.74, 1.1], "900 K": [0.76, 0.77, 0.8, 1.2]}, "seebeck_mass_in_electron_masses": {"300 K": [0.62, 0.63, 0.64, 0.66], "600 K": [0.64, 0.64, 0.65, 0.65], "900 K": [0.65, 0.65, 0.66, 0.64]}, "highest_power_factor_over_relaxation_time_1e10_W_per_m_K2_s": {"300 K": 3.2, "600 K": 8.4, "900 K": 14}, "doping_at_that_power_factor_per_cm3": {"300 K": 4e+19, "600 K": 1e+20, "900 K": 2e+20}, "seebeck_coefficient_at_that_power_factor_microvolt_per_K": {"300 K": -136, "600 K": -141, "900 K": -150}, "gap_of_these_bands_eV": 4.28}, "ground_state": {"method": "r²SCAN", "program": "dft", "energy_above_hull_meV_per_atom": 0, "magnetic_order": "none"}, "notes_on_the_results": {"notes": ["The bands have a gap of 4.28 eV, against a gap of 4.28 eV without spin–orbit coupling. r²SCAN puts empty f bands too low and filled ones too high, so these results would be unreliable if the narrow f bands of La lay near a band edge, which this calculation doesn't tell.", "Within 0.3 eV of their bottom, the conduction bands have minima at Γ (one valley)."]}, "run_times": {"this_property": ["r²SCAN+SOC single point with band energies, 2 runs (14 atoms, 96 k-points): 6 s (bands at 48 k-points) and 11 s (bands at 44 k-points) on 16 vCPUs.", "BoltzTraP2, band interpolation and Boltzmann transport (14 atoms, 7 bands, 72 irreducible k-points): 5 s on 4 vCPUs (AMD EPYC).", "BoltzTraP2, band interpolation and search for valleys (14 atoms, 7 bands, 72 irreducible k-points): 2 s on 4 vCPUs (AMD EPYC).", "Together these used 5.0 vCPU-minutes."]}}